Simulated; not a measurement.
{"formula": "AcScF6", "space_group": "R-3", "property": "point defect", "of": {"defect": "Mg on Ac's site"}, "method": {"name": "r²SCAN supercell at one k-point, searched from several starting structures in PBEsol, corrected for its size, and set against HSE06's band edges", "program": "VASP 6.6.1, with our DFT code for the band edges and the permittivity, and pydefect 0.10.1 for the correction", "known_error": "Twenty-four acceptors' levels were 0.26 eV from measured ones on average, and mostly too deep; formation energies were 0.5 eV off for Schottky and Frenkel pairs, nearly all in halides, and a like calculation of neutral oxygen vacancies was 0.8 eV off."}, "notes": ["Charges from +1 to −1 were calculated, in a supercell of 48 atoms whose images lie 10.6 Å apart. There, at one mean-value k-point, away from Γ, VASP relaxed six defect structures with PBEsol, and then, with r²SCAN, the best at each charge that the defect held. A relaxation stops, often at its first step in the second functional, once it is predicted to gain under 4 meV more in the first or 8 meV in the second, and that gain is counted. One that runs out of steps may have up to 50 meV left. The size correction (after Kumagai and Oba) uses a static permittivity of 6.7 to 7.2 by axis.", "The band edges are HSE06's, by our DFT code, 9.0 eV apart. Aligned by the mean electrostatic potential, HSE06's valence-band top lies 1.04 eV below r²SCAN's, and its conduction-band bottom 0.19 eV above r²SCAN's, whose gap is 7.80 eV with the supercell's settings. These values leave out spin–orbit coupling, which narrows the ground state's gap by 0.09 eV. Unless it is said below, a deep level stays put while those edges move, so its depth changes by that edge's shift.", "The remaining notes are on the crystal's structure and ground state.", "The gap of a halide in r²SCAN is typically 25 to 35% too narrow, by our tests."], "caution": "Some of these results are doubtful; see the notes after them.", "structure": {"cell": {"a": 6.074, "c": 15.434}, "sites": [["Sc", "3a", 0, 0, 0], ["Ac", "3b", 0, 0, 0.5], ["F", "18f", 0.0327, 0.4415, 0.7424]], "relaxed_in": "r²SCAN", "starting_structure": "a calculated one from the Alexandria database"}, "values": {"stable_charges": null, "transition_levels": null, "formation_energy_with_fermi_level_at_valence_band_top_eV": null, "formation_energy_with_fermi_level_in_mid_gap_eV": null}, "ground_state": {"method": "r²SCAN", "program": "our DFT code", "energy_above_hull_meV_per_atom": 115, "magnetic_order": "none"}, "notes_on_the_results": {"notes": ["The defect's levels aren't settled, since at a charge of +1 and −1 the whole cell rearranged. Started from the same rearrangement, the perfect supercell gains nothing that matters in PBEsol, so the rearrangement is the defect's own, and reaches too far for this cell.", "These further numbers aren't settled. States at a charge of +1 and −1 aren't counted, since the whole cell rearranged. If they are counted, then by r²SCAN's own states, at +1 and −1, (+1/−1) lies 1.14 eV above the valence-band top. The formation energy in mid-gap is then −0.91 eV, under the conditions of growth that favour the defect most."]}, "run_times": {"this_property": ["Our DFT code, r²SCAN single point (8 atoms, 4×4×4 k-mesh): 4 s on 4 vCPUs (AMD EPYC).", "Our DFT code, HSE06 single point with band energies (8 atoms, 3×3×3 k-mesh, bands at 4 k-points): 77 s on 16 vCPUs (Intel Xeon).", "Our DFT code, r²SCAN single point with band energies (8 atoms, 5×5×5 k-mesh, bands at 4 k-points): 10 s on 4 vCPUs (AMD EPYC).", "Our DFT code, r²SCAN DFPT Γ-point phonons, permittivity and Born charges with their ground state (8 atoms, 4×4×4 k-mesh): 92 s on 16 vCPUs (Intel Xeon).", "pydefect, finite-size charge corrections, 8 runs: 2 to 3 s each on 4 vCPUs, summing to 18 s.", "Its runs, timed or not, include those on the perfect crystal, and any on an element, but not those behind its hull of competing phases."]}}